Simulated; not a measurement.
{"formula": "ScCo3B", "space_group": "Pm-3m", "property": "Bader charges", "method": {"name": "r²SCAN, with Bader's analysis of the density", "program": "our DFT code", "known_error": "In our tests on over 100 crystals, our DFT code's and VASP's mean charges of an element differed by 0.01 e in the median, and by about 0.3 e at most, in perchlorates, where our DFT code's match a calculation with all the electrons."}, "notes": ["Sites are numbered by element in the order of the structure's list, and are given only where an element's atoms differ by 0.05 e or more.", "A range is over the atoms of one site, which the magnetic order or its distortion makes unlike.", "A Bader charge is not an oxidation state: in a salt it's usually smaller, and in an alloy it also counts how the atoms share the space.", "Our own script averages the atoms' charges, and gives any maximum of the density on a bond between two like atoms of a non-metal or metalloid to those atoms.", "Electrons between the atoms, as in an electride, count as an atom's unless the density has a maximum there.", "The remaining notes are on the crystal's structure and ground state.", "r²SCAN puts the magnetic metals Cr, Fe and Co too low in energy beside many of their compounds, so one that has been made can seem unstable, most of all where that element is among its competing phases.", "r²SCAN can give a metal moments that are too large, or that the real one lacks, and can choose the wrong order."], "caution": "The crystal's structure or ground state is in some doubt; see the notes after the results.", "values": {"mean_charges_e": {"Sc": 1.59, "Co": -0.33, "B": -0.59}, "charges_of_unlike_sites_e": {"Co": {"from": -0.38, "to": -0.3}}, "mean_basin_volumes_Å3": {"Sc": 9.9, "Co": 13.1, "B": 7.7}}, "structure": {"cell": {"a": 3.849}, "sites": [["Sc", "1a", 0, 0, 0], ["Co", "3c", 0, 0.5, 0.5], ["B", "1b", 0.5, 0.5, 0.5]], "relaxed_in": "r²SCAN", "starting_structure": "a calculated one from the Alexandria database"}, "ground_state": {"method": "r²SCAN", "program": "our DFT code", "energy_above_hull_meV_per_atom": 97, "magnetic_order": "ferrimagnetic", "kind_of_order_is_decided_in_this_method": false}, "notes_on_the_results": {"notes": ["The remaining notes are on the crystal's structure and ground state.", "The magnetic order is undecided, since the lowest states are too close to rank with confidence.", "In its magnetic order, a distortion strains the crystal by up to 0.8%, which is averaged out in the structure that is given."]}, "run_times": {"this_property": ["Our DFT code, r²SCAN single point with Bader charges (10 atoms, 1,024 k-points, spin-polarised): 39 s on 16 vCPUs (Intel Xeon)."]}}